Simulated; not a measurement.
{"material": "amorphous Si₀.₅Zr₀.₅O₁.₂₂N₀.₅₂ on GaN", "family": "amorphous insulators on GaN and silicon carbide", "design": {"channel": "GaN", "host": "Zr", "guest": "Si", "share": 0.5, "nitrogen": 0.3}, "what": "one periodic stack of amorphous Si₀.₅Zr₀.₅O₁.₂₂N₀.₅₂ and GaN(0001), with two interfaces", "formula": "Ga120Zr21H18N144O57Si21", "method": "Quenched from the melt with the learned potential PET-MAD, and partly relaxed in r²SCAN with the channel's inner planes held. The barriers use this stack's line-up, HSE06 edges for the channel, and dielectric-dependent PBE0 edges for the vibrating glass. The channel is two mirrored halves, whose backs are capped with hydrogen and face each other across a gap.", "check_against_measurements": {"summary": "Barriers for holes were compared with 18 photoemission values from three groups, mostly of simple oxides on GaN. A change of insulator within one group's values was 0.63 eV off, against 1.03 eV for predicting no change, but among the metal oxides alone it was hardly better than predicting no change. Barriers for electrons failed the same check (1.6 eV off, no better than no change), and oxynitrides, the interface's own dipole and the other properties are unchecked.", "properties": {"barrier for holes": {"bar": "missed, with an error in a change of 0.63 eV, where 0.5 was allowed and predicting no change gives 1.03", "least_change_taken_as_resolved": "0.65 eV"}}, "failed": {"barrier for electrons": "an error in a change of 1.63 eV, against a bar of 0.50 and 1.60 for predicting no change"}}, "known_limit": "Against 12 measured cases on GaN and SiC, ten of this method's conduction edges were within about 0.8 eV, as often high as low. MgO's was about 3 eV too low, and that of an oxide of Al and Ti 1.5 eV too high. So a change in the barrier for electrons between insulators was no better than predicting none.", "caveats": ["By our own rule, a cell is partly crystallised if its cations' strongest Bragg peak is over half a perfect crystal's. Glassy ones have 0.15 to 0.4 of it, and some lie between.", "The hybrid's gaps of these glasses can miss those of real films by about 2 eV either way. Silica's is 9.9 eV against a measured 8.9 (Afanas'ev and Stesmans, 2000), and MgO's barriers on GaN are 2.3 eV for holes and 0.1 for electrons, against a measured 1.2 and 2.8 (Supardan and colleagues, 2019)."], "against_photoemission": "This very pair wasn't compared. In the check's SiO₂ on GaN, the barrier for holes is within 0.1 eV of the median of 2 series of measurements (whose values span 1.2 eV). In the check's ZrO₂ on GaN, the insulator's conduction edge over the channel's valence edge is 0.32 eV below one group's measured value, and the barrier for holes is 0.75 eV above one group's measured value. Nitrogen moves the valence edge, and this design may miss by another amount.", "quench_ps": 13.8, "partly_crystallised": false, "strongest_bragg_peak_of_the_cations": 0.266, "barriers_ev": {"electrons": 2.38, "holes": -0.663}, "r2scan_gap_at_one_k_point_ev": 0.867, "largest_force_left_ev_angstrom": 0.049, "structure_from_learned_potential": {"lattice_angstrom": [[9.567, 5.524, 0.0], [-9.567, 5.524, 0.0], [0.0, 0.0, 46.519]], "sites_fractional": [["Ga", 0.0002, 0.4968, 0.5962], ["Ga", 0.1722, 0.8335, 0.6052], ["Ga", 0.9989, 0.9937, 0.603], ["Ga", 0.1671, 0.3341, 0.6023], ["Ga", 0.3336, 0.6653, 0.604], ["Ga", 0.3272, 0.162, 0.6041], ["Ga", 0.4969, 0.5012, 0.6025], ["Ga", 0.6655, 0.8342, 0.6042], ["Ga", 0.4997, 0.9995, 0.6016], ["Ga", 0.6575, 0.3267, 0.604], ["Ga", 0.8349, 0.6695, 0.596], ["Ga", 0.8313, 0.1645, 0.6031], ["N", 0.1661, 0.6653, 0.5898], ["N", 0.3324, 1.0, 0.5893], ["N", 0.163, 0.1645, 0.5897], ["N", 0.3321, 0.5004, 0.5881], ["N", 0.4995, 0.8328, 0.5889], ["N", 0.4954, 0.3316, 0.59], ["N", 0.6673, 0.6677, 0.5889], ["N", 0.8331, 0.9979, 0.5903], ["N", 0.6658, 0.1677, 0.5888], ["N", 0.8294, 0.496, 0.5914], ["N", 0.0057, 0.8286, 0.5878], ["N", 0.9968, 0.3296, 0.5884], ["Ga", 0.1692, 0.669, 0.5469], ["Ga", 0.3334, 0.0005, 0.5474], ["Ga", 0.1668, 0.1666, 0.5475], ["Ga", 0.3331, 0.5004, 0.5469], ["Ga", 0.5001, 0.8332, 0.5473], ["Ga", 0.4985, 0.3327, 0.5477], ["Ga", 0.6647, 0.6671, 0.5465], ["Ga", 0.833, 0.9992, 0.5478], ["Ga", 0.6664, 0.1664, 0.5471], ["Ga", 0.8313, 0.498, 0.546], ["Ga", 0.0029, 0.8347, 0.5462], ["Ga", 0.9998, 0.3308, 0.5462], ["N", 0.0, 0.5, 0.5336], ["N", 0.1667, 0.8333, 0.5336], ["N", 0.0, 0.0, 0.5336], ["N", 0.1667, 0.3333, 0.5336], ["N", 0.3333, 0.6667, 0.5336], ["N", 0.3333, 0.1667, 0.5336], ["N", 0.5, 0.5, 0.5336], ["N", 0.6667, 0.8333, 0.5336], ["N", 0.5, 0.0, 0.5336], ["N", 0.6667, 0.3333, 0.5336], ["N", 0.8333, 0.6667, 0.5336], ["N", 0.8333, 0.1667, 0.5336], ["Ga", 0.0, 0.5, 0.4915], ["Ga", 0.1667, 0.8333, 0.4915], ["Ga", 0.0, 0.0, 0.4915], ["Ga", 0.1667, 0.3333, 0.4915], ["Ga", 0.3333, 0.6667, 0.4915], ["Ga", 0.3333, 0.1667, 0.4915], ["Ga", 0.5, 0.5, 0.4915], ["Ga", 0.6667, 0.8333, 0.4915], ["Ga", 0.5, 0.0, 0.4915], ["Ga", 0.6667, 0.3333, 0.4915], ["Ga", 0.8333, 0.6667, 0.4915], ["Ga", 0.8333, 0.1667, 0.4915], ["N", 0.1667, 0.6667, 0.4777], ["N", 0.3333, 1.0, 0.4777], ["N", 0.1667, 0.1667, 0.4777], ["N", 0.3333, 0.5, 0.4777], ["N", 0.5, 0.8333, 0.4777], ["N", 0.5, 0.3333, 0.4777], ["N", 0.6667, 0.6667, 0.4777], ["N", 0.8333, 1.0, 0.4777], ["N", 0.6667, 0.1667, 0.4777], ["N", 0.8333, 0.5, 0.4777], ["N", 0.0, 0.8333, 0.4777], ["N", 1.0, 0.3333, 0.4777], ["Ga", 0.1667, 0.6667, 0.4356], ["Ga", 0.3333, 1.0, 0.4356], ["Ga", 0.1667, 0.1667, 0.4356], ["Ga", 0.3333, 0.5, 0.4356], ["Ga", 0.5, 0.8333, 0.4356], ["Ga", 0.5, 0.3333, 0.4356], ["Ga", 0.6667, 0.6667, 0.4356], ["Ga", 0.8333, 1.0, 0.4356], ["Ga", 0.6667, 0.1667, 0.4356], ["Ga", 0.8333, 0.5, 0.4356], ["Ga", 0.0, 0.8333, 0.4356], ["Ga", 1.0, 0.3333, 0.4356], ["N", 0.0, 0.5, 0.4219], ["N", 0.1667, 0.8333, 0.4219], ["N", 0.0, 0.0, 0.4219], ["N", 0.1667, 0.3333, 0.4219], ["N", 0.3333, 0.6667, 0.4219], ["N", 0.3333, 0.1667, 0.4219], ["N", 0.5, 0.5, 0.4219], ["N", 0.6667, 0.8333, 0.4219], ["N", 0.5, 0.0, 0.4219], ["N", 0.6667, 0.3333, 0.4219], ["N", 0.8333, 0.6667, 0.4219], ["N", 0.8333, 0.1667, 0.4219], ["Ga", 0.0, 0.5, 0.3798], ["Ga", 0.1667, 0.8333, 0.3798], ["Ga", 0.0, 0.0, 0.3798], ["Ga", 0.1667, 0.3333, 0.3798], ["Ga", 0.3333, 0.6667, 0.3798], ["Ga", 0.3333, 0.1667, 0.3798], ["Ga", 0.5, 0.5, 0.3798], ["Ga", 0.6667, 0.8333, 0.3798], ["Ga", 0.5, 0.0, 0.3798], ["Ga", 0.6667, 0.3333, 0.3798], ["Ga", 0.8333, 0.6667, 0.3798], ["Ga", 0.8333, 0.1667, 0.3798], ["N", 0.1667, 0.6667, 0.3661], ["N", 0.3333, 1.0, 0.3661], ["N", 0.1667, 0.1667, 0.3661], ["N", 0.3333, 0.5, 0.3661], ["N", 0.5, 0.8333, 0.3661], ["N", 0.5, 0.3333, 0.3661], ["N", 0.6667, 0.6667, 0.3661], ["N", 0.8333, 1.0, 0.3661], ["N", 0.6667, 0.1667, 0.3661], ["N", 0.8333, 0.5, 0.3661], ["N", 0.0, 0.8333, 0.3661], ["N", 1.0, 0.3333, 0.3661], ["H", 0.3333, 1.0, 0.3441], ["H", 0.1667, 0.1667, 0.3441], ["H", 0.3333, 0.5, 0.3441], ["H", 0.5, 0.8333, 0.3441], ["H", 0.6667, 0.6667, 0.3441], ["H", 0.6667, 0.1667, 0.3441], ["H", 0.8333, 0.5, 0.3441], ["H", 0.0, 0.8333, 0.3441], ["H", 1.0, 0.3333, 0.3441], ["Ga", 0.999, 0.5012, 0.0007], ["Ga", 0.1721, 0.8354, 0.0038], ["Ga", 0.0083, 0.9948, 0.998], ["Ga", 0.1613, 0.3295, 0.997], ["Ga", 0.3281, 0.6683, 0.9951], ["Ga", 0.345, 0.1662, 0.0013], ["Ga", 0.4996, 0.5039, 0.0065], ["Ga", 0.6617, 0.8412, 0.9964], ["Ga", 0.4787, 0.0017, 0.9979], ["Ga", 0.6722, 0.3396, 0.0008], ["Ga", 0.8361, 0.666, 0.0001], ["Ga", 0.8318, 0.1663, 0.0052], ["N", 0.1663, 0.6629, 0.0144], ["N", 0.3289, 0.0033, 0.0185], ["N", 0.1727, 0.1677, 0.011], ["N", 0.3288, 0.4997, 0.0114], ["N", 0.4955, 0.8381, 0.0113], ["N", 0.5033, 0.3393, 0.0146], ["N", 0.6673, 0.6746, 0.0116], ["N", 0.8376, 0.9989, 0.0112], ["N", 0.6624, 0.1634, 0.0132], ["N", 0.8339, 0.5019, 0.0159], ["N", 0.0004, 0.8306, 0.0151], ["N", 0.9995, 0.3323, 0.0139], ["Ga", 0.1671, 0.6659, 0.0558], ["Ga", 0.3335, 0.0003, 0.0583], ["Ga", 0.1676, 0.1665, 0.0546], ["Ga", 0.3305, 0.5005, 0.0553], ["Ga", 0.4985, 0.8341, 0.054], ["Ga", 0.5003, 0.3327, 0.0569], ["Ga", 0.6689, 0.6697, 0.0558], ["Ga", 0.834, 0.9982, 0.0554], ["Ga", 0.6643, 0.1655, 0.0559], ["Ga", 0.8339, 0.5005, 0.0566], ["Ga", 0.0005, 0.833, 0.0563], ["Ga", 0.001, 0.3345, 0.0562], ["N", 0.0, 0.5, 0.0696], ["N", 0.1667, 0.8333, 0.0696], ["N", 0.0, 0.0, 0.0696], ["N", 0.1667, 0.3333, 0.0696], ["N", 0.3333, 0.6667, 0.0696], ["N", 0.3333, 0.1667, 0.0696], ["N", 0.5, 0.5, 0.0696], ["N", 0.6667, 0.8333, 0.0696], ["N", 0.5, 0.0, 0.0696], ["N", 0.6667, 0.3333, 0.0696], ["N", 0.8333, 0.6667, 0.0696], ["N", 0.8333, 0.1667, 0.0696], ["Ga", 0.0, 0.5, 0.1117], ["Ga", 0.1667, 0.8333, 0.1117], ["Ga", 0.0, 0.0, 0.1117], ["Ga", 0.1667, 0.3333, 0.1117], ["Ga", 0.3333, 0.6667, 0.1117], ["Ga", 0.3333, 0.1667, 0.1117], ["Ga", 0.5, 0.5, 0.1117], ["Ga", 0.6667, 0.8333, 0.1117], ["Ga", 0.5, 0.0, 0.1117], ["Ga", 0.6667, 0.3333, 0.1117], ["Ga", 0.8333, 0.6667, 0.1117], ["Ga", 0.8333, 0.1667, 0.1117], ["N", 0.1667, 0.6667, 0.1254], ["N", 0.3333, 1.0, 0.1254], ["N", 0.1667, 0.1667, 0.1254], ["N", 0.3333, 0.5, 0.1254], ["N", 0.5, 0.8333, 0.1254], ["N", 0.5, 0.3333, 0.1254], ["N", 0.6667, 0.6667, 0.1254], ["N", 0.8333, 1.0, 0.1254], ["N", 0.6667, 0.1667, 0.1254], ["N", 0.8333, 0.5, 0.1254], ["N", 0.0, 0.8333, 0.1254], ["N", 1.0, 0.3333, 0.1254], ["Ga", 0.1667, 0.6667, 0.1675], ["Ga", 0.3333, 1.0, 0.1675], ["Ga", 0.1667, 0.1667, 0.1675], ["Ga", 0.3333, 0.5, 0.1675], ["Ga", 0.5, 0.8333, 0.1675], ["Ga", 0.5, 0.3333, 0.1675], ["Ga", 0.6667, 0.6667, 0.1675], ["Ga", 0.8333, 1.0, 0.1675], ["Ga", 0.6667, 0.1667, 0.1675], ["Ga", 0.8333, 0.5, 0.1675], ["Ga", 0.0, 0.8333, 0.1675], ["Ga", 1.0, 0.3333, 0.1675], ["N", 0.0, 0.5, 0.1812], ["N", 0.1667, 0.8333, 0.1812], ["N", 0.0, 0.0, 0.1812], ["N", 0.1667, 0.3333, 0.1812], ["N", 0.3333, 0.6667, 0.1812], ["N", 0.3333, 0.1667, 0.1812], ["N", 0.5, 0.5, 0.1812], ["N", 0.6667, 0.8333, 0.1812], ["N", 0.5, 0.0, 0.1812], ["N", 0.6667, 0.3333, 0.1812], ["N", 0.8333, 0.6667, 0.1812], ["N", 0.8333, 0.1667, 0.1812], ["Ga", 0.0, 0.5, 0.2233], ["Ga", 0.1667, 0.8333, 0.2233], ["Ga", 0.0, 0.0, 0.2233], ["Ga", 0.1667, 0.3333, 0.2233], ["Ga", 0.3333, 0.6667, 0.2233], ["Ga", 0.3333, 0.1667, 0.2233], ["Ga", 0.5, 0.5, 0.2233], ["Ga", 0.6667, 0.8333, 0.2233], ["Ga", 0.5, 0.0, 0.2233], ["Ga", 0.6667, 0.3333, 0.2233], ["Ga", 0.8333, 0.6667, 0.2233], ["Ga", 0.8333, 0.1667, 0.2233], ["N", 0.1667, 0.6667, 0.2371], ["N", 0.3333, 1.0, 0.2371], ["N", 0.1667, 0.1667, 0.2371], ["N", 0.3333, 0.5, 0.2371], ["N", 0.5, 0.8333, 0.2371], ["N", 0.5, 0.3333, 0.2371], ["N", 0.6667, 0.6667, 0.2371], ["N", 0.8333, 1.0, 0.2371], ["N", 0.6667, 0.1667, 0.2371], ["N", 0.8333, 0.5, 0.2371], ["N", 0.0, 0.8333, 0.2371], ["N", 1.0, 0.3333, 0.2371], ["H", 0.3333, 1.0, 0.259], ["H", 0.1667, 0.1667, 0.259], ["H", 0.3333, 0.5, 0.259], ["H", 0.5, 0.8333, 0.259], ["H", 0.6667, 0.6667, 0.259], ["H", 0.6667, 0.1667, 0.259], ["H", 0.8333, 0.5, 0.259], ["H", 0.0, 0.8333, 0.259], ["H", 1.0, 0.3333, 0.259], ["Si", 0.2613, 0.7818, 0.9428], ["Si", 0.7605, 0.0713, 0.7892], ["O", 0.1292, 0.3559, 0.7876], ["O", 0.0297, 0.8177, 0.6992], ["O", 0.4714, 0.154, 0.7972], ["N", 0.6651, 0.6955, 0.7297], ["N", 0.6448, 0.0633, 0.8153], ["N", 0.4003, 0.4721, 0.7421], ["O", 0.8798, 0.1027, 0.9423], ["N", 0.0492, 0.5516, 0.8758], ["Zr", 0.212, 0.284, 0.8696], ["Zr", 0.7653, 0.8179, 0.8853], ["N", 0.4203, 0.9173, 0.7729], ["O", 0.978, 0.4926, 0.9619], ["O", 0.223, 0.6231, 0.7884], ["O", 0.3106, 0.3513, 0.6904], ["O", 0.8522, 0.4959, 0.9126], ["O", 0.3644, 0.8442, 0.9153], ["O", 0.6283, 0.3109, 0.6444], ["Zr", 0.0146, 0.7307, 0.8834], ["O", 0.9947, 0.4685, 0.742], ["Si", 0.043, 0.8382, 0.7329], ["O", 0.874, 0.0342, 0.863], ["O", 0.6266, 0.3645, 0.8324], ["O", 0.0872, 0.0886, 0.6894], ["O", 0.1866, 0.8679, 0.748], ["Zr", 0.14, 0.9635, 0.6683], ["O", 0.7281, 0.4872, 0.7717], ["O", 0.6387, 0.0971, 0.947], ["Zr", 0.4623, 0.3435, 0.664], ["Si", 0.8465, 0.5018, 0.9489], ["O", 0.0047, 0.9344, 0.6385], ["O", 0.0817, 0.509, 0.6881], ["N", 0.3247, 0.9262, 0.8244], ["O", 0.1244, 0.308, 0.959], ["O", 0.2005, 0.8823, 0.8741], ["Si", 0.505, 0.6704, 0.6554], ["N", 0.8221, 0.225, 0.7716], ["O", 0.6428, 0.8078, 0.6434], ["Zr", 0.456, 0.7195, 0.9191], ["N", 0.7806, 0.7403, 0.7965], ["O", 0.8571, 0.5365, 0.7059], ["N", 0.4484, 0.6491, 0.6898], ["O", 0.8299, 0.2925, 0.6998], ["Zr", 0.0146, 0.4471, 0.7851], ["N", 0.5098, 0.7066, 0.793], ["N", 0.695, 0.3647, 0.9609], ["Si", 0.5793, 0.2088, 0.9469], ["N", 0.5653, 0.0316, 0.7], ["O", 0.1071, 0.9492, 0.801], ["N", 0.4957, 0.5175, 0.6429], ["Zr", 0.6984, 0.5245, 0.7279], ["N", 0.1262, 0.1222, 0.843], ["O", 0.2167, 0.8468, 0.6441], ["O", 0.1153, 0.2105, 0.9071], ["O", 0.7775, 0.2773, 0.8767], ["Zr", 0.4078, 0.0488, 0.7333], ["Si", 0.6301, 0.7116, 0.8165], ["Si", 0.3409, 0.8936, 0.8601], ["O", 0.973, 0.3337, 0.9142], ["O", 0.4559, 0.1394, 0.9716], ["Si", 0.0293, 0.0997, 0.7197], ["O", 0.1393, 0.2494, 0.7332], ["O", 0.5977, 0.6692, 0.9027], ["O", 0.5715, 0.389, 0.6997], ["Si", 0.0284, 0.2411, 0.9312], ["O", 0.0136, 0.9691, 0.7411], ["N", 0.86, 0.6574, 0.9602], ["Zr", 0.6895, 0.2977, 0.7933], ["Zr", 0.7965, 0.8597, 0.7572], ["N", 0.3176, 0.6693, 0.9551], ["O", 0.9019, 0.7184, 0.7502], ["O", 0.2973, 0.559, 0.8982], ["O", 0.5152, 0.01, 0.6418], ["N", 0.3521, 0.6742, 0.6443], ["Zr", 0.5581, 0.2402, 0.8744], ["Si", 0.499, 0.8182, 0.7691], ["O", 0.1052, 0.7651, 0.9313], ["Zr", 0.7098, 0.0607, 0.863], ["Si", 0.4958, 0.3979, 0.8321], ["Si", 0.4882, 0.6342, 0.7247], ["O", 0.4304, 0.73, 0.7398], ["O", 0.6479, 0.8642, 0.9565], ["Si", 0.3063, 0.3151, 0.7255], ["O", 0.862, 0.3784, 0.8148], ["N", 0.8974, 0.7765, 0.8574], ["Si", 0.854, 0.6446, 0.7845], ["O", 0.3168, 0.1583, 0.6445], ["O", 0.0398, 0.9484, 0.9615], ["Zr", 0.3959, 0.872, 0.6713], ["N", 0.6681, 0.9495, 0.7613], ["O", 0.9231, 0.8161, 0.9126], ["N", 0.9916, 0.6409, 0.7961], ["N", 0.6654, 0.9416, 0.902], ["Zr", 0.2351, 0.4844, 0.6724], ["O", 0.2046, 0.4471, 0.85], ["O", 0.8153, 0.1746, 0.6417], ["Zr", 0.1917, 0.7897, 0.7907], ["Si", 0.4743, 0.01, 0.8046], ["Zr", 0.2716, 0.1203, 0.8178], ["Si", 0.2142, 0.5731, 0.8705], ["Zr", 0.7331, 0.1347, 0.7316], ["O", 0.1565, 0.3621, 0.6402], ["Si", 0.918, 0.412, 0.8934], ["O", 0.8723, 0.0204, 0.7958], ["O", 0.307, 0.9629, 0.6942], ["O", 0.3407, 0.1885, 0.731], ["Zr", 0.6804, 0.1805, 0.6664], ["Zr", 0.3274, 0.4834, 0.7868], ["O", 0.5288, 0.2292, 0.9161], ["Si", 0.9833, 0.805, 0.944], ["O", 0.6817, 0.8306, 0.8416], ["O", 0.3224, 0.7353, 0.8593], ["N", 0.405, 0.2927, 0.8613], ["O", 0.8692, 0.0603, 0.722], ["Si", 0.7114, 0.006, 0.9358], ["N", 0.4999, 0.0396, 0.8674], ["O", 0.5988, 0.2049, 0.7465], ["N", 0.377, 0.3409, 0.8047], ["Si", 0.9477, 0.4589, 0.7094], ["O", 0.563, 0.5663, 0.8347], ["O", 0.283, 0.8795, 0.9706], ["Zr", 0.946, 0.9426, 0.8298]]}, "structure_after_r2scan": {"lattice_angstrom": [[9.567, 5.524, 0.0], [-9.567, 5.524, 0.0], [0.0, 0.0, 46.519]], "sites_fractional": [["Ga", 0.0011, 0.4969, 0.597], ["Ga", 0.1729, 0.8338, 0.6056], ["Ga", 0.9993, 0.9936, 0.6038], ["Ga", 0.1677, 0.3347, 0.603], ["Ga", 0.3342, 0.6652, 0.605], ["Ga", 0.3279, 0.1619, 0.6049], ["Ga", 0.4976, 0.501, 0.6034], ["Ga", 0.6657, 0.8339, 0.6048], ["Ga", 0.5004, 0.9995, 0.6023], ["Ga", 0.6578, 0.3264, 0.6045], ["Ga", 0.8362, 0.6711, 0.5972], ["Ga", 0.8319, 0.1646, 0.6036], ["N", 0.167, 0.6652, 0.5899], ["N", 0.3337, 0.0005, 0.5894], ["N", 0.1636, 0.1646, 0.5901], ["N", 0.3332, 0.5007, 0.5883], ["N", 0.5003, 0.8332, 0.5891], ["N", 0.4959, 0.3316, 0.5901], ["N", 0.6682, 0.6678, 0.5891], ["N", 0.8334, 0.9977, 0.5904], ["N", 0.6665, 0.1679, 0.5889], ["N", 0.8301, 0.4968, 0.5913], ["N", 0.0067, 0.8291, 0.5878], ["N", 0.9973, 0.3297, 0.5884], ["Ga", 0.1693, 0.669, 0.5474], ["Ga", 0.3337, 0.0008, 0.5478], ["Ga", 0.1668, 0.1666, 0.5481], ["Ga", 0.3332, 0.5005, 0.5474], ["Ga", 0.5001, 0.8334, 0.5478], ["Ga", 0.4984, 0.3326, 0.5481], ["Ga", 0.6649, 0.6671, 0.547], ["Ga", 0.8331, 0.9992, 0.5482], ["Ga", 0.6663, 0.1663, 0.5475], ["Ga", 0.8313, 0.4982, 0.5466], ["Ga", 0.0029, 0.8345, 0.5465], ["Ga", 0.9998, 0.3309, 0.5466], ["N", 0.0, 0.5, 0.5336], ["N", 0.1667, 0.8333, 0.5336], ["N", 0.0, 0.0, 0.5336], ["N", 0.1667, 0.3333, 0.5336], ["N", 0.3333, 0.6667, 0.5336], ["N", 0.3333, 0.1667, 0.5336], ["N", 0.5, 0.5, 0.5336], ["N", 0.6667, 0.8333, 0.5336], ["N", 0.5, 0.0, 0.5336], ["N", 0.6667, 0.3333, 0.5336], ["N", 0.8333, 0.6667, 0.5336], ["N", 0.8333, 0.1667, 0.5336], ["Ga", 0.0, 0.5, 0.4915], ["Ga", 0.1667, 0.8333, 0.4915], ["Ga", 0.0, 0.0, 0.4915], ["Ga", 0.1667, 0.3333, 0.4915], ["Ga", 0.3333, 0.6667, 0.4915], ["Ga", 0.3333, 0.1667, 0.4915], ["Ga", 0.5, 0.5, 0.4915], ["Ga", 0.6667, 0.8333, 0.4915], ["Ga", 0.5, 0.0, 0.4915], ["Ga", 0.6667, 0.3333, 0.4915], ["Ga", 0.8333, 0.6667, 0.4915], ["Ga", 0.8333, 0.1667, 0.4915], ["N", 0.1667, 0.6667, 0.4777], ["N", 0.3333, 1.0, 0.4777], ["N", 0.1667, 0.1667, 0.4777], ["N", 0.3333, 0.5, 0.4777], ["N", 0.5, 0.8333, 0.4777], ["N", 0.5, 0.3333, 0.4777], ["N", 0.6667, 0.6667, 0.4777], ["N", 0.8333, 1.0, 0.4777], ["N", 0.6667, 0.1667, 0.4777], ["N", 0.8333, 0.5, 0.4777], ["N", 0.0, 0.8333, 0.4777], ["N", 1.0, 0.3333, 0.4777], ["Ga", 0.1667, 0.6667, 0.4356], ["Ga", 0.3333, 1.0, 0.4356], ["Ga", 0.1667, 0.1667, 0.4356], ["Ga", 0.3333, 0.5, 0.4356], ["Ga", 0.5, 0.8333, 0.4356], ["Ga", 0.5, 0.3333, 0.4356], ["Ga", 0.6667, 0.6667, 0.4356], ["Ga", 0.8333, 1.0, 0.4356], ["Ga", 0.6667, 0.1667, 0.4356], ["Ga", 0.8333, 0.5, 0.4356], ["Ga", 0.0, 0.8333, 0.4356], ["Ga", 1.0, 0.3333, 0.4356], ["N", 0.0, 0.5, 0.4219], ["N", 0.1667, 0.8333, 0.4219], ["N", 0.0, 0.0, 0.4219], ["N", 0.1667, 0.3333, 0.4219], ["N", 0.3333, 0.6667, 0.4219], ["N", 0.3333, 0.1667, 0.4219], ["N", 0.5, 0.5, 0.4219], ["N", 0.6667, 0.8333, 0.4219], ["N", 0.5, 0.0, 0.4219], ["N", 0.6667, 0.3333, 0.4219], ["N", 0.8333, 0.6667, 0.4219], ["N", 0.8333, 0.1667, 0.4219], ["Ga", 0.0, 0.5, 0.3798], ["Ga", 0.1667, 0.8333, 0.3798], ["Ga", 0.0, 0.0, 0.3798], ["Ga", 0.1667, 0.3333, 0.3798], ["Ga", 0.3333, 0.6667, 0.3798], ["Ga", 0.3333, 0.1667, 0.3798], ["Ga", 0.5, 0.5, 0.3798], ["Ga", 0.6667, 0.8333, 0.3798], ["Ga", 0.5, 0.0, 0.3798], ["Ga", 0.6667, 0.3333, 0.3798], ["Ga", 0.8333, 0.6667, 0.3798], ["Ga", 0.8333, 0.1667, 0.3798], ["N", 0.1667, 0.6667, 0.3661], ["N", 0.3333, 1.0, 0.3661], ["N", 0.1667, 0.1667, 0.3661], ["N", 0.3333, 0.5, 0.3661], ["N", 0.5, 0.8333, 0.3661], ["N", 0.5, 0.3333, 0.3661], ["N", 0.6667, 0.6667, 0.3661], ["N", 0.8333, 1.0, 0.3661], ["N", 0.6667, 0.1667, 0.3661], ["N", 0.8333, 0.5, 0.3661], ["N", 0.0, 0.8333, 0.3661], ["N", 1.0, 0.3333, 0.3661], ["H", 0.3333, 1.0, 0.3441], ["H", 0.1667, 0.1667, 0.3441], ["H", 0.3333, 0.5, 0.3441], ["H", 0.5, 0.8333, 0.3441], ["H", 0.6667, 0.6667, 0.3441], ["H", 0.6667, 0.1667, 0.3441], ["H", 0.8333, 0.5, 0.3441], ["H", 0.0, 0.8333, 0.3441], ["H", 1.0, 0.3333, 0.3441], ["Ga", 0.9998, 0.5017, 0.0007], ["Ga", 0.1742, 0.8371, 0.0035], ["Ga", 0.0086, 0.9949, 0.998], ["Ga", 0.1625, 0.3307, 0.9972], ["Ga", 0.3296, 0.6688, 0.9951], ["Ga", 0.345, 0.1673, 0.001], ["Ga", 0.5008, 0.5043, 0.0063], ["Ga", 0.6625, 0.8421, 0.9968], ["Ga", 0.4784, 0.0014, 0.9969], ["Ga", 0.6736, 0.3398, 0.0006], ["Ga", 0.8378, 0.6665, 0.9998], ["Ga", 0.8332, 0.1663, 0.0028], ["N", 0.1672, 0.6641, 0.0143], ["N", 0.3304, 0.0049, 0.0185], ["N", 0.1726, 0.1681, 0.0113], ["N", 0.33, 0.5, 0.0119], ["N", 0.4964, 0.8387, 0.0116], ["N", 0.5046, 0.3401, 0.0146], ["N", 0.6686, 0.6752, 0.0118], ["N", 0.8391, 0.9999, 0.0115], ["N", 0.6641, 0.1635, 0.0128], ["N", 0.8349, 0.5026, 0.016], ["N", 0.002, 0.8312, 0.0151], ["N", 0.9996, 0.3322, 0.0137], ["Ga", 0.1671, 0.6661, 0.0556], ["Ga", 0.3338, 0.0004, 0.058], ["Ga", 0.1677, 0.1665, 0.0544], ["Ga", 0.3305, 0.5006, 0.0552], ["Ga", 0.4985, 0.8345, 0.0539], ["Ga", 0.5005, 0.3327, 0.0566], ["Ga", 0.6691, 0.67, 0.0555], ["Ga", 0.8342, 0.999, 0.055], ["Ga", 0.6649, 0.1651, 0.0552], ["Ga", 0.834, 0.5006, 0.0565], ["Ga", 0.0007, 0.833, 0.0561], ["Ga", 0.0002, 0.3338, 0.0557], ["N", 0.0, 0.5, 0.0696], ["N", 0.1667, 0.8333, 0.0696], ["N", 0.0, 0.0, 0.0696], ["N", 0.1667, 0.3333, 0.0696], ["N", 0.3333, 0.6667, 0.0696], ["N", 0.3333, 0.1667, 0.0696], ["N", 0.5, 0.5, 0.0696], ["N", 0.6667, 0.8333, 0.0696], ["N", 0.5, 0.0, 0.0696], ["N", 0.6667, 0.3333, 0.0696], ["N", 0.8333, 0.6667, 0.0696], ["N", 0.8333, 0.1667, 0.0696], ["Ga", 0.0, 0.5, 0.1117], ["Ga", 0.1667, 0.8333, 0.1117], ["Ga", 0.0, 0.0, 0.1117], ["Ga", 0.1667, 0.3333, 0.1117], ["Ga", 0.3333, 0.6667, 0.1117], ["Ga", 0.3333, 0.1667, 0.1117], ["Ga", 0.5, 0.5, 0.1117], ["Ga", 0.6667, 0.8333, 0.1117], ["Ga", 0.5, 0.0, 0.1117], ["Ga", 0.6667, 0.3333, 0.1117], ["Ga", 0.8333, 0.6667, 0.1117], ["Ga", 0.8333, 0.1667, 0.1117], ["N", 0.1667, 0.6667, 0.1254], ["N", 0.3333, 1.0, 0.1254], ["N", 0.1667, 0.1667, 0.1254], ["N", 0.3333, 0.5, 0.1254], ["N", 0.5, 0.8333, 0.1254], ["N", 0.5, 0.3333, 0.1254], ["N", 0.6667, 0.6667, 0.1254], ["N", 0.8333, 1.0, 0.1254], ["N", 0.6667, 0.1667, 0.1254], ["N", 0.8333, 0.5, 0.1254], ["N", 0.0, 0.8333, 0.1254], ["N", 1.0, 0.3333, 0.1254], ["Ga", 0.1667, 0.6667, 0.1675], ["Ga", 0.3333, 1.0, 0.1675], ["Ga", 0.1667, 0.1667, 0.1675], ["Ga", 0.3333, 0.5, 0.1675], ["Ga", 0.5, 0.8333, 0.1675], ["Ga", 0.5, 0.3333, 0.1675], ["Ga", 0.6667, 0.6667, 0.1675], ["Ga", 0.8333, 1.0, 0.1675], ["Ga", 0.6667, 0.1667, 0.1675], ["Ga", 0.8333, 0.5, 0.1675], ["Ga", 0.0, 0.8333, 0.1675], ["Ga", 1.0, 0.3333, 0.1675], ["N", 0.0, 0.5, 0.1812], ["N", 0.1667, 0.8333, 0.1812], ["N", 0.0, 0.0, 0.1812], ["N", 0.1667, 0.3333, 0.1812], ["N", 0.3333, 0.6667, 0.1812], ["N", 0.3333, 0.1667, 0.1812], ["N", 0.5, 0.5, 0.1812], ["N", 0.6667, 0.8333, 0.1812], ["N", 0.5, 0.0, 0.1812], ["N", 0.6667, 0.3333, 0.1812], ["N", 0.8333, 0.6667, 0.1812], ["N", 0.8333, 0.1667, 0.1812], ["Ga", 0.0, 0.5, 0.2233], ["Ga", 0.1667, 0.8333, 0.2233], ["Ga", 0.0, 0.0, 0.2233], ["Ga", 0.1667, 0.3333, 0.2233], ["Ga", 0.3333, 0.6667, 0.2233], ["Ga", 0.3333, 0.1667, 0.2233], ["Ga", 0.5, 0.5, 0.2233], ["Ga", 0.6667, 0.8333, 0.2233], ["Ga", 0.5, 0.0, 0.2233], ["Ga", 0.6667, 0.3333, 0.2233], ["Ga", 0.8333, 0.6667, 0.2233], ["Ga", 0.8333, 0.1667, 0.2233], ["N", 0.1667, 0.6667, 0.2371], ["N", 0.3333, 1.0, 0.2371], ["N", 0.1667, 0.1667, 0.2371], ["N", 0.3333, 0.5, 0.2371], ["N", 0.5, 0.8333, 0.2371], ["N", 0.5, 0.3333, 0.2371], ["N", 0.6667, 0.6667, 0.2371], ["N", 0.8333, 1.0, 0.2371], ["N", 0.6667, 0.1667, 0.2371], ["N", 0.8333, 0.5, 0.2371], ["N", 0.0, 0.8333, 0.2371], ["N", 1.0, 0.3333, 0.2371], ["H", 0.3333, 1.0, 0.259], ["H", 0.1667, 0.1667, 0.259], ["H", 0.3333, 0.5, 0.259], ["H", 0.5, 0.8333, 0.259], ["H", 0.6667, 0.6667, 0.259], ["H", 0.6667, 0.1667, 0.259], ["H", 0.8333, 0.5, 0.259], ["H", 0.0, 0.8333, 0.259], ["H", 1.0, 0.3333, 0.259], ["Si", 0.2662, 0.7837, 0.9429], ["Si", 0.7602, 0.07, 0.7892], ["O", 0.1309, 0.3552, 0.7881], ["O", 0.0289, 0.8151, 0.6993], ["O", 0.4717, 0.153, 0.7978], ["N", 0.6643, 0.6925, 0.7305], ["N", 0.6458, 0.0633, 0.8153], ["N", 0.3988, 0.4702, 0.7429], ["O", 0.8797, 0.1156, 0.9461], ["N", 0.0537, 0.5533, 0.8758], ["Zr", 0.2134, 0.2829, 0.8701], ["Zr", 0.7691, 0.8231, 0.885], ["N", 0.4216, 0.9182, 0.773], ["O", 0.9802, 0.4937, 0.9621], ["O", 0.2227, 0.6219, 0.7891], ["O", 0.3123, 0.3516, 0.691], ["O", 0.8569, 0.4987, 0.9126], ["O", 0.3693, 0.8471, 0.9156], ["O", 0.6304, 0.3121, 0.6443], ["Zr", 0.0173, 0.7329, 0.8833], ["O", 0.9963, 0.4697, 0.742], ["Si", 0.043, 0.8353, 0.7331], ["O", 0.8755, 0.0376, 0.8617], ["O", 0.6258, 0.3626, 0.8327], ["O", 0.088, 0.0868, 0.6895], ["O", 0.1863, 0.8641, 0.7478], ["Zr", 0.1386, 0.9598, 0.6689], ["O", 0.7277, 0.4863, 0.7722], ["O", 0.6313, 0.0919, 0.9486], ["Zr", 0.4636, 0.3428, 0.665], ["Si", 0.849, 0.5027, 0.9486], ["O", 0.0013, 0.9292, 0.6389], ["O", 0.0825, 0.5092, 0.6881], ["N", 0.3245, 0.9237, 0.8249], ["O", 0.1322, 0.3129, 0.9591], ["O", 0.205, 0.8828, 0.8752], ["Si", 0.5064, 0.6701, 0.6561], ["N", 0.8218, 0.224, 0.7715], ["O", 0.6443, 0.807, 0.6436], ["Zr", 0.4568, 0.7191, 0.9183], ["N", 0.7818, 0.7416, 0.7966], ["O", 0.8573, 0.5354, 0.7056], ["N", 0.4488, 0.6477, 0.6905], ["O", 0.8321, 0.2918, 0.7], ["Zr", 0.0152, 0.4454, 0.7853], ["N", 0.5093, 0.7071, 0.7937], ["N", 0.6979, 0.3648, 0.9608], ["Si", 0.5785, 0.2095, 0.9469], ["N", 0.5651, 0.0323, 0.6996], ["O", 0.1084, 0.9519, 0.8004], ["N", 0.4982, 0.5173, 0.6436], ["Zr", 0.6999, 0.5239, 0.7286], ["N", 0.131, 0.1191, 0.8442], ["O", 0.2166, 0.8465, 0.6439], ["O", 0.1104, 0.2068, 0.9076], ["O", 0.782, 0.2803, 0.8771], ["Zr", 0.4091, 0.0487, 0.7341], ["Si", 0.6314, 0.7117, 0.8166], ["Si", 0.3444, 0.8946, 0.8606], ["O", 0.9758, 0.3378, 0.9149], ["O", 0.4549, 0.1439, 0.9716], ["Si", 0.0296, 0.0973, 0.7199], ["O", 0.1381, 0.2473, 0.7335], ["O", 0.6024, 0.6736, 0.9034], ["O", 0.5723, 0.3847, 0.7001], ["Si", 0.0307, 0.2453, 0.9319], ["O", 0.015, 0.9671, 0.7411], ["N", 0.8635, 0.6584, 0.9602], ["Zr", 0.6894, 0.2962, 0.7938], ["Zr", 0.7982, 0.8601, 0.7573], ["N", 0.3226, 0.6713, 0.9553], ["O", 0.9009, 0.716, 0.7502], ["O", 0.2968, 0.5563, 0.8987], ["O", 0.518, 0.0123, 0.642], ["N", 0.3547, 0.6743, 0.6449], ["Zr", 0.5592, 0.2426, 0.8745], ["Si", 0.4992, 0.8177, 0.7694], ["O", 0.1099, 0.7678, 0.9322], ["Zr", 0.7138, 0.0673, 0.8631], ["Si", 0.4951, 0.3965, 0.8327], ["Si", 0.4879, 0.6317, 0.7255], ["O", 0.4298, 0.7277, 0.7403], ["O", 0.6533, 0.8681, 0.9574], ["Si", 0.3057, 0.3139, 0.7263], ["O", 0.8626, 0.3767, 0.8152], ["N", 0.9032, 0.7819, 0.8576], ["Si", 0.8541, 0.6444, 0.7849], ["O", 0.3186, 0.1585, 0.6448], ["O", 0.0421, 0.9487, 0.9619], ["Zr", 0.3996, 0.8752, 0.6721], ["N", 0.6684, 0.948, 0.7613], ["O", 0.9253, 0.8179, 0.9127], ["N", 0.9914, 0.6401, 0.7964], ["N", 0.6774, 0.9504, 0.9028], ["Zr", 0.2362, 0.484, 0.6733], ["O", 0.2101, 0.4482, 0.8499], ["O", 0.8192, 0.1772, 0.6419], ["Zr", 0.1917, 0.7858, 0.7908], ["Si", 0.4744, 0.0086, 0.805], ["Zr", 0.2715, 0.1164, 0.8177], ["Si", 0.2178, 0.5734, 0.8704], ["Zr", 0.7357, 0.1342, 0.7323], ["O", 0.1572, 0.3645, 0.6405], ["Si", 0.9225, 0.4147, 0.8932], ["O", 0.8727, 0.0199, 0.7956], ["O", 0.3065, 0.9626, 0.6943], ["O", 0.3389, 0.1868, 0.7316], ["Zr", 0.6833, 0.182, 0.6668], ["Zr", 0.3292, 0.4818, 0.7882], ["O", 0.5284, 0.2299, 0.9163], ["Si", 0.9863, 0.8063, 0.9438], ["O", 0.6821, 0.8271, 0.8424], ["O", 0.3293, 0.737, 0.8606], ["N", 0.4097, 0.2985, 0.8629], ["O", 0.8695, 0.0575, 0.7223], ["Si", 0.7132, 0.0094, 0.9367], ["N", 0.5032, 0.0416, 0.8679], ["O", 0.5987, 0.2041, 0.7463], ["N", 0.3745, 0.3369, 0.8058], ["Si", 0.948, 0.4584, 0.7095], ["O", 0.5642, 0.5647, 0.8341], ["O", 0.2908, 0.8815, 0.9711], ["Zr", 0.9487, 0.9439, 0.8293]]}, "definitions": "The barrier for holes is the channel's valence edge less the insulator's, and that for electrons is the insulator's conduction edge less the channel's. By our own rule, the glass's valence edge passes over one filled level for every 20 anions, which in oxides usually puts it 0.2 to 0.7 eV under the highest, and with nitrogen can put it further. Its conduction edge passes over up to as many empty levels that are spread over fewer than ten atoms.", "run_times": ["r²SCAN and HSE06 on the channel's crystal (4 atoms): 11 s on 16 vCPUs (Intel Xeon).", "melt, quench and vibrations of the glass with PET-MAD, 6 runs (115 atoms): 1,240 to 1,887 s each on 4 vCPUs (Intel Xeon).", "r²SCAN relaxation of the glass in the DFT code, 6 runs (115 atoms): 171 to 528 s each on 16 vCPUs (AMD EPYC, Intel Xeon).", "levels of the glass in the DFT code, once with HSE06 and twice with dielectric-dependent PBE0, 6 runs (115 atoms): 303 to 547 s each on 16 vCPUs (Intel Xeon).", "melt and quench of the insulator on the channel with PET-MAD, 10 runs (291 atoms): 692 to 2,267 s each on 16 vCPUs (AMD EPYC, Intel Xeon).", "r²SCAN relaxation of the stack in the DFT code, 10 runs (381 atoms): 394 to 771 s each on 16 vCPUs (AMD EPYC, Intel Xeon)."]}